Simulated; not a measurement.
{"series": "Al0.67Sc0.33N with n Gd on cation sites, in a cell of 48 formula units, stress-free", "what_changes": "the number n", "about": "These values are gathered from the members' own records, and the series may have further members that aren't given here. A pair of members is compared in the methods that have both. The methods disagree on it if two put it in opposite orders, each by more than any stated margin, and it's otherwise too close to tell if one is within that margin. Signs are counted likewise. A percentage is null where the mean size is within the margin. Agreement between methods doesn't show that they're right.", "quantities": [{"quantity": "the rock salt phase's energy over the wurtzite phase's, in meV per formula unit", "methods_and_checks": ["DFT, from structures that the learned potential PET-MAD proposed. Each semilocal functional has its own relaxations, and any other method is a single point on those of r²SCAN+rVV10. Rock salt's cations are always quasi-random. The nearest checks against measurements follow, for r²SCAN+rVV10. The dopant's share past which rock salt is lower than wurtzite, against where it first appears in films: 33% off on 4 values (mark 25%). This missed our marks. It's 49% against 35 to 40% in AlScN, 37% against 58% in ZnMgO, and 19% against 30% in AlCrN."], "members": [{"member": "n = 0 (Al32Sc16N48)", "r²SCAN+rVV10": 101.9, "r²SCAN": 147.4, "PBEsol": 26.4, "LDA": 3.3, "HSE06": 109.0}, {"member": "n = 1 (Al31Sc16GdN48)", "r²SCAN+rVV10": 124.7, "r²SCAN": 169.7, "PBEsol": 49.8, "LDA": 28.9, "HSE06": 133.5}, {"member": "n = 2 (Al30Sc16Gd2N48)", "r²SCAN+rVV10": 155.1, "r²SCAN": 200.4, "PBEsol": 77.1, "LDA": 57.7, "HSE06": 165.0}, {"member": "n = 4 (Al28Sc16Gd4N48)", "r²SCAN+rVV10": 159.4, "r²SCAN": 203.9, "PBEsol": 86.2, "LDA": 68.1, "HSE06": 173.6}, {"member": "n = 6 (Al26Sc16Gd6N48)", "r²SCAN+rVV10": 166.1, "r²SCAN": 207.1, "PBEsol": 98.2, "LDA": 81.2, "HSE06": 182.5}, {"member": "n = 8 (Al24Sc16Gd8N48)", "r²SCAN+rVV10": 138.1, "r²SCAN": 181.7, "PBEsol": 74.6, "LDA": 56.5, "HSE06": 160.6}], "agreement": {"margin": 2.0, "all methods": {"on_each_member's_sign": {"agree": 6, "disagree": 0}, "on_each_pair's_order": {"agree": 14, "disagree": 0, "too_close_to_tell": 1}}, "r²SCAN against r²SCAN+rVV10": {"on_each_member's_sign": {"agree": 6, "disagree": 0}, "on_each_pair's_order": {"agree": 15, "disagree": 0}, "mean_difference": 44.1, "mean_absolute_difference_as_percent_of_the_mean_size": 31.3, "mean_absolute_difference_in_changes_between_members_as_percent_of_their_mean_size": 6.4}, "PBEsol against r²SCAN+rVV10": {"on_each_member's_sign": {"agree": 6, "disagree": 0}, "on_each_pair's_order": {"agree": 15, "disagree": 0}, "mean_difference": -72.2, "mean_absolute_difference_as_percent_of_the_mean_size": 51.2, "mean_absolute_difference_in_changes_between_members_as_percent_of_their_mean_size": 21.9}, "LDA against r²SCAN+rVV10": {"on_each_member's_sign": {"agree": 6, "disagree": 0}, "on_each_pair's_order": {"agree": 14, "disagree": 0, "too_close_to_tell": 1}, "mean_difference": -91.6, "mean_absolute_difference_as_percent_of_the_mean_size": 65.0, "mean_absolute_difference_in_changes_between_members_as_percent_of_their_mean_size": 28.7}, "HSE06 against r²SCAN+rVV10": {"on_each_member's_sign": {"agree": 6, "disagree": 0}, "on_each_pair's_order": {"agree": 15, "disagree": 0}, "mean_difference": 13.1, "mean_absolute_difference_as_percent_of_the_mean_size": 9.3, "mean_absolute_difference_in_changes_between_members_as_percent_of_their_mean_size": 23.5}}}, {"quantity": "the wurtzite phase's gap, in eV", "methods_and_checks": ["DFT, from structures that the learned potential PET-MAD proposed. Each semilocal functional has its own relaxations, and any other method is a single point on those of r²SCAN+rVV10. The gap counts a defect's level. The nearest checks against measurements follow. The HSE06 gap, against AlScN, AlBN, AlYN and ZnMgO films: 12% off on 13 values (mark 10%); the changes are 39% off; 7 of 8 go the right way. This missed our marks."], "members": [{"member": "n = 0 (Al32Sc16N48)", "r²SCAN+rVV10": 3.7, "r²SCAN": 3.75, "PBEsol": 3.19, "LDA": 3.14, "HSE06": 4.58}, {"member": "n = 1 (Al31Sc16GdN48)", "r²SCAN+rVV10": 3.71, "r²SCAN": 3.74, "PBEsol": 3.23, "LDA": 3.2, "HSE06": 4.54}, {"member": "n = 2 (Al30Sc16Gd2N48)", "r²SCAN+rVV10": 3.58, "r²SCAN": 3.6, "PBEsol": 3.15, "LDA": 3.12, "HSE06": 4.43}, {"member": "n = 4 (Al28Sc16Gd4N48)", "r²SCAN+rVV10": 3.39, "r²SCAN": 3.42, "PBEsol": 2.97, "LDA": 2.96, "HSE06": 4.22}, {"member": "n = 6 (Al26Sc16Gd6N48)", "r²SCAN+rVV10": 3.29, "r²SCAN": 3.32, "PBEsol": 2.87, "LDA": 2.83, "HSE06": 4.13}, {"member": "n = 8 (Al24Sc16Gd8N48)", "r²SCAN+rVV10": 3.02, "r²SCAN": 3.06, "PBEsol": 2.61, "LDA": 2.55, "HSE06": 3.84}], "agreement": {"margin": 0.03, "all methods": {"on_each_member's_sign": {"agree": 6, "disagree": 0}, "on_each_pair's_order": {"agree": 13, "disagree": 1, "too_close_to_tell": 1}}, "r²SCAN against r²SCAN+rVV10": {"on_each_member's_sign": {"agree": 6, "disagree": 0}, "on_each_pair's_order": {"agree": 14, "disagree": 0, "too_close_to_tell": 1}, "mean_difference": 0.0333, "mean_absolute_difference_as_percent_of_the_mean_size": 1.0, "mean_absolute_difference_in_changes_between_members_as_percent_of_their_mean_size": 3.7}, "PBEsol against r²SCAN+rVV10": {"on_each_member's_sign": {"agree": 6, "disagree": 0}, "on_each_pair's_order": {"agree": 14, "disagree": 0, "too_close_to_tell": 1}, "mean_difference": -0.445, "mean_absolute_difference_as_percent_of_the_mean_size": 12.9, "mean_absolute_difference_in_changes_between_members_as_percent_of_their_mean_size": 14.2}, "LDA against r²SCAN+rVV10": {"on_each_member's_sign": {"agree": 6, "disagree": 0}, "on_each_pair's_order": {"agree": 13, "disagree": 0, "too_close_to_tell": 2}, "mean_difference": -0.482, "mean_absolute_difference_as_percent_of_the_mean_size": 14.0, "mean_absolute_difference_in_changes_between_members_as_percent_of_their_mean_size": 16.6}, "HSE06 against r²SCAN+rVV10": {"on_each_member's_sign": {"agree": 6, "disagree": 0}, "on_each_pair's_order": {"agree": 14, "disagree": 0, "too_close_to_tell": 1}, "mean_difference": 0.842, "mean_absolute_difference_as_percent_of_the_mean_size": 24.4, "mean_absolute_difference_in_changes_between_members_as_percent_of_their_mean_size": 7.6}}}, {"quantity": "the barrier to uniform reversal by the layered hexagonal structure, in meV per formula unit", "methods_and_checks": ["DFT, from structures that the learned potential PET-MAD proposed. Each semilocal functional has its own relaxations, and any other method is a single point on those of r²SCAN+rVV10. A barrier is its top over the starting state, so it leaves out the larger climb from any lower structure on the way. Barriers have no measured values. The nearest checks against measurements follow, for r²SCAN+rVV10. The steepest slope of a uniform reversal's energy against its polarisation, in stress-free cells, against alloy films' coercive fields: 4.0 times as large on 9 values (mark 50%). This missed our marks. In clamped AlScN it's 6 times. Films switch by nuclei and moving walls. That slope's relative changes, against those of coercive fields: the changes are 39% off; 12 of 14 go the right way. This met our marks."], "members": [{"member": "n = 0 (Al32Sc16N48)", "r²SCAN+rVV10": 81.8, "r²SCAN": 91.2, "PBEsol": 52.7, "LDA": 46.0, "HSE06": 80.3}, {"member": "n = 1 (Al31Sc16GdN48)", "r²SCAN+rVV10": 89.8, "r²SCAN": 98.7, "PBEsol": 61.0, "LDA": 55.5, "HSE06": 88.7}, {"member": "n = 2 (Al30Sc16Gd2N48)", "r²SCAN+rVV10": 98.3, "r²SCAN": 107.8, "PBEsol": 65.6, "LDA": 59.9, "HSE06": 96.6}, {"member": "n = 4 (Al28Sc16Gd4N48)", "r²SCAN+rVV10": 106.2, "r²SCAN": 115.6, "PBEsol": 72.6, "LDA": 67.3, "HSE06": 104.6}, {"member": "n = 6 (Al26Sc16Gd6N48)", "r²SCAN+rVV10": 112.7, "r²SCAN": 121.8, "PBEsol": 78.3, "LDA": 73.5, "HSE06": 111.6}, {"member": "n = 8 (Al24Sc16Gd8N48)", "r²SCAN+rVV10": 111.9, "r²SCAN": 120.3, "PBEsol": 79.5, "LDA": 75.7, "HSE06": 110.0}], "agreement": {"margin": 2.0, "all methods": {"on_each_member's_sign": {"agree": 6, "disagree": 0}, "on_each_pair's_order": {"agree": 14, "disagree": 0, "too_close_to_tell": 1}}, "r²SCAN against r²SCAN+rVV10": {"on_each_member's_sign": {"agree": 6, "disagree": 0}, "on_each_pair's_order": {"agree": 14, "disagree": 0, "too_close_to_tell": 1}, "mean_difference": 9.12, "mean_absolute_difference_as_percent_of_the_mean_size": 9.1, "mean_absolute_difference_in_changes_between_members_as_percent_of_their_mean_size": 3.2}, "PBEsol against r²SCAN+rVV10": {"on_each_member's_sign": {"agree": 6, "disagree": 0}, "on_each_pair's_order": {"agree": 14, "disagree": 0, "too_close_to_tell": 1}, "mean_difference": -31.8, "mean_absolute_difference_as_percent_of_the_mean_size": 31.8, "mean_absolute_difference_in_changes_between_members_as_percent_of_their_mean_size": 18.3}, "LDA against r²SCAN+rVV10": {"on_each_member's_sign": {"agree": 6, "disagree": 0}, "on_each_pair's_order": {"agree": 14, "disagree": 0, "too_close_to_tell": 1}, "mean_difference": -37.1, "mean_absolute_difference_as_percent_of_the_mean_size": 37.1, "mean_absolute_difference_in_changes_between_members_as_percent_of_their_mean_size": 15.7}, "HSE06 against r²SCAN+rVV10": {"on_each_member's_sign": {"agree": 6, "disagree": 0}, "on_each_pair's_order": {"agree": 14, "disagree": 0, "too_close_to_tell": 1}, "mean_difference": -1.48, "mean_absolute_difference_as_percent_of_the_mean_size": 1.5, "mean_absolute_difference_in_changes_between_members_as_percent_of_their_mean_size": 2.6}}}, {"quantity": "the barrier on the lowest free path found, in meV per formula unit", "methods_and_checks": ["DFT, from structures that the learned potential PET-MAD proposed. Each semilocal functional has its own relaxations, and any other method is a single point on those of r²SCAN+rVV10. A barrier is its top over the starting state, so it leaves out the larger climb from any lower structure on the way. On a free path the rows of atoms needn't reverse in step, so its barrier depends on the cell's size. The main method is r²SCAN+rVV10. The other methods have only the saddle that is highest in the main one. Barriers have no measured values. The nearest checks against measurements follow, for r²SCAN+rVV10. The steepest slope of a uniform reversal's energy against its polarisation, in stress-free cells, against alloy films' coercive fields: 4.0 times as large on 9 values (mark 50%). This missed our marks. In clamped AlScN it's 6 times. Films switch by nuclei and moving walls. That slope's relative changes, against those of coercive fields: the changes are 39% off; 12 of 14 go the right way. This met our marks."], "members": [{"member": "n = 0 (Al32Sc16N48)", "r²SCAN+rVV10": 60.0, "r²SCAN": 58.1, "PBEsol": 56.9, "HSE06": 56.9}, {"member": "n = 1 (Al31Sc16GdN48)", "r²SCAN+rVV10": 66.3, "r²SCAN": 63.0, "PBEsol": 63.5, "HSE06": 61.2}, {"member": "n = 2 (Al30Sc16Gd2N48)", "r²SCAN+rVV10": 63.8, "r²SCAN": 61.9, "PBEsol": 59.9, "LDA": 59.9, "HSE06": 60.6}, {"member": "n = 4 (Al28Sc16Gd4N48)", "r²SCAN+rVV10": 62.6, "r²SCAN": 61.5, "PBEsol": 56.9, "LDA": 57.1, "HSE06": 60.0}, {"member": "n = 6 (Al26Sc16Gd6N48)", "r²SCAN+rVV10": 53.6, "r²SCAN": 53.3, "PBEsol": 46.8, "LDA": 46.1, "HSE06": 51.8}, {"member": "n = 8 (Al24Sc16Gd8N48)", "r²SCAN+rVV10": 44.5, "r²SCAN": 42.6, "PBEsol": 42.3, "LDA": 43.0, "HSE06": 40.9}]}, {"quantity": "the polarisation that reverses by the layered hexagonal structure, in μC/cm²", "methods_and_checks": ["DFT, from structures that the learned potential PET-MAD proposed. Each semilocal functional has its own relaxations, and any other method is a single point on those of r²SCAN+rVV10. The nearest checks against measurements follow, for r²SCAN+rVV10. The polarisation, against the remanent one of AlScN, AlBN, AlYN, AlGdN, GaScN and ZnMgO films: 7% off on 15 values (mark 10%); the changes are 37% off; 6 of 6 go the right way. This met our marks."], "members": [{"member": "n = 0 (Al32Sc16N48)", "r²SCAN+rVV10": 110.5, "r²SCAN": 111.3, "PBEsol": 108.4, "LDA": 108.6}, {"member": "n = 1 (Al31Sc16GdN48)", "r²SCAN+rVV10": 109.0, "r²SCAN": 109.8, "PBEsol": 106.9, "LDA": 107.1}, {"member": "n = 2 (Al30Sc16Gd2N48)", "r²SCAN+rVV10": 106.3, "r²SCAN": 107.2, "PBEsol": 104.1, "LDA": 104.0}, {"member": "n = 4 (Al28Sc16Gd4N48)", "r²SCAN+rVV10": 102.5, "r²SCAN": 103.4, "PBEsol": 100.3, "LDA": 100.4}, {"member": "n = 6 (Al26Sc16Gd6N48)", "r²SCAN+rVV10": 96.8, "r²SCAN": 98.0, "PBEsol": 94.5, "LDA": 94.1}, {"member": "n = 8 (Al24Sc16Gd8N48)", "r²SCAN+rVV10": 93.2, "r²SCAN": 94.3, "PBEsol": 90.4, "LDA": 89.7}], "agreement": {"margin": 0.3, "all methods": {"on_each_member's_sign": {"agree": 6, "disagree": 0}, "on_each_pair's_order": {"agree": 15, "disagree": 0}}, "r²SCAN against r²SCAN+rVV10": {"on_each_member's_sign": {"agree": 6, "disagree": 0}, "on_each_pair's_order": {"agree": 15, "disagree": 0}, "mean_difference": 0.95, "mean_absolute_difference_as_percent_of_the_mean_size": 0.9, "mean_absolute_difference_in_changes_between_members_as_percent_of_their_mean_size": 2.3}, "PBEsol against r²SCAN+rVV10": {"on_each_member's_sign": {"agree": 6, "disagree": 0}, "on_each_pair's_order": {"agree": 15, "disagree": 0}, "mean_difference": -2.28, "mean_absolute_difference_as_percent_of_the_mean_size": 2.2, "mean_absolute_difference_in_changes_between_members_as_percent_of_their_mean_size": 3.2}, "LDA against r²SCAN+rVV10": {"on_each_member's_sign": {"agree": 6, "disagree": 0}, "on_each_pair's_order": {"agree": 15, "disagree": 0}, "mean_difference": -2.4, "mean_absolute_difference_as_percent_of_the_mean_size": 2.3, "mean_absolute_difference_in_changes_between_members_as_percent_of_their_mean_size": 8.4}}}]}